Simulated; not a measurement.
{"material": "amorphous Hf₇₉La₂₁ oxide", "nominal_atomic_percent": {"Hf": 27.29, "La": 7.25, "O": 65.46}, "how_its_cells_were_made": "The learned potential PET-MAD-S 1.6 cooled 6 melts of about 100 atoms (starting temperature 4300 to 4500 K) at 94 to 99 K/ps, with its pressure corrected to DFT's, to 45% of their starting temperature, and then to 300 K in a few ps. VASP, in r²SCAN+rVV10 without spin, then relaxed each glass's atoms and volume at 0 K. Springs kept the hot anions from pairing. So fast a quench leaves more disorder than a real glass has, and the composition may really crystallise or unmix.", "cell": "Number 1 of 6. One cell's values scatter about the glass's.", "atoms_in_the_cell": {"Hf": 27, "La": 8, "O": 66}, "structure": {"method": "A learned potential's quench, last relaxed in r²SCAN+rVV10 by our DFT code.", "cubic_cell_side_angstrom": 11.146, "positions_angstrom": {"Hf": [[4.48, 1.83, 6.97], [9.13, 4.29, 1.74], [8.2, 6.53, 10.6], [0.07, 5.63, 9.68], [5.72, 6.73, 5.79], [10.34, 7.57, 3.54], [10.79, 10.82, 3.24], [3.0, 2.85, 10.5], [2.3, 0.59, 1.53], [8.43, 9.86, 5.2], [5.41, 7.69, 8.97], [2.7, 8.1, 10.71], [8.98, 9.73, 1.02], [9.18, 4.83, 5.01], [5.29, 9.93, 6.09], [7.54, 1.97, 4.55], [5.3, 5.6, 1.18], [0.93, 2.7, 3.58], [2.15, 10.76, 5.3], [8.68, 3.44, 8.04], [3.96, 3.78, 4.29], [4.9, 0.82, 3.29], [2.09, 0.13, 8.63], [5.93, 4.52, 9.04], [6.48, 8.78, 2.98], [5.12, 10.34, 0.47], [10.49, 0.45, 6.75]], "La": [[0.98, 3.79, 7.07], [3.04, 8.31, 3.09], [10.61, 1.8, 10.58], [8.83, 7.16, 7.32], [6.6, 2.35, 0.5], [2.07, 7.93, 7.39], [7.7, 10.81, 8.81], [1.52, 5.26, 1.51]], "O": [[3.42, 10.95, 7.11], [7.1, 8.78, 6.37], [6.21, 0.37, 10.46], [4.86, 10.03, 2.54], [4.77, 3.91, 10.71], [9.71, 4.87, 6.98], [9.24, 1.42, 8.09], [1.05, 7.05, 2.99], [2.15, 4.27, 3.69], [9.47, 5.81, 3.11], [1.69, 4.17, 10.03], [10.43, 3.7, 9.1], [0.69, 1.47, 8.04], [9.82, 7.02, 9.36], [5.84, 6.13, 7.7], [9.38, 10.84, 10.58], [3.5, 6.72, 1.06], [5.95, 6.29, 10.4], [7.31, 4.94, 0.89], [5.42, 2.26, 4.92], [7.38, 8.22, 9.27], [7.9, 5.21, 8.89], [8.65, 7.76, 0.88], [3.45, 7.03, 9.2], [0.97, 5.95, 7.88], [2.41, 8.81, 5.27], [9.94, 5.32, 0.18], [5.85, 7.07, 2.33], [6.62, 1.61, 2.72], [5.2, 8.33, 4.57], [4.81, 4.18, 2.5], [1.13, 6.87, 10.86], [1.82, 0.89, 10.63], [1.83, 10.42, 3.22], [0.97, 10.34, 6.99], [6.9, 9.67, 1.18], [1.92, 9.37, 9.3], [11.04, 3.71, 2.21], [8.89, 2.58, 0.67], [6.04, 0.38, 7.11], [8.3, 8.47, 3.7], [10.7, 9.21, 2.02], [7.49, 5.98, 5.42], [10.18, 6.8, 5.36], [4.99, 3.58, 7.62], [9.03, 0.71, 5.22], [4.36, 1.01, 1.17], [10.95, 3.54, 5.03], [0.42, 1.17, 2.06], [0.52, 0.91, 4.91], [10.44, 9.48, 4.72], [7.98, 3.2, 6.1], [8.96, 11.04, 2.56], [2.93, 2.68, 5.93], [4.35, 5.51, 5.14], [2.99, 1.67, 3.36], [2.31, 2.8, 1.16], [4.11, 10.99, 4.86], [2.91, 9.78, 0.86], [8.44, 3.43, 3.55], [7.1, 2.88, 9.26], [4.65, 9.07, 10.21], [3.47, 1.7, 8.81], [9.32, 9.98, 7.12], [4.63, 8.33, 7.15], [6.67, 10.67, 4.47]]}}, "density": {"method": "The volume that VASP's r²SCAN+rVV10 gave after the learned potential's quench.", "known_error": "It was 4% from the measured density (root mean square) in 45 oxide glasses and dense films.", "g_per_cm3": 8.38}, "thermal_conductivity": {"method": "Calculated by the harmonic theory of Allen and Feldman, in r²SCAN+rVV10 without spin, by our plane-wave PAW DFT code. That relaxed the cell's atoms again at its volume, to 0.003 eV/Å, and found its force constants by perturbation theory, at 500 eV and Γ. They were interpolated to 4×4×4 wavevectors, with the long-ranged forces of the Born charges. A mode's diffusivity sums its couplings to the others by the heat flux, and we gave that sum's delta function a Gaussian's standard deviation of 0.99 meV, which is four spacings of the lower half of the modes. The modes have Bose–Einstein statistics, and the structure is frozen at every temperature. Anharmonicity, the long free paths of sound waves, any electrons' heat and a film's interfaces are left out.", "known_error": "It usually reads low, and it failed its check on films. For about 55 bulk oxide glasses at room temperature, it gave a median 0.8 of the measured value, and 0.65 to 1.1 for eight in ten. About a quarter of those were measured as diffusivities, which we multiplied by our own heat capacities. For 19 oxide and nitride films the median was 0.8 too, but that range was 0.5 to 1.6, and it predicted the changes between one laboratory's films no better than assuming none. In–Zn and In–Ga–Zn oxides read 0.45 to 0.75, and no oxide of Hf or Zr could be checked. Other temperatures are nearly unchecked, and the cold values can be much lower still, as Si₃N₄'s was at 100 K.", "at_300_k_w_per_m_k": 0.764, "along_x_y_and_z_at_300_k_w_per_m_k": [0.744, 0.742, 0.805], "by_temperature_w_per_m_k": {"100 K": 0.405, "150 K": 0.542, "200 K": 0.642, "250 K": 0.713, "300 K": 0.764, "400 K": 0.826, "500 K": 0.86, "600 K": 0.881}}, "dielectric_response": {"method": "Perturbation theory in r²SCAN+rVV10 by our DFT code, on a shifted 2×2×2 mesh, with the ions' part from the harmonic modes at Γ. One soft mode can dominate that part in a cell.", "known_error": "These weren't themselves checked against measurements. In 356 oxide cells both constants were a median 2% above those of a method in VASP, whose static constant erred by about 25% against measured oxides. That one was 1.6 to 1.8 times too high for five of nine films with much La or Zr, and only 0.4 to 0.6 of the four highest measured constants, those of Nb₂O₅, SrTa₂O₆, LaLuO₃ and a bismuth borate.", "electronic_dielectric_constant": 4.21, "static_dielectric_constant": 20.0, "mean_born_charges_e": {"Hf": 4.86, "La": 4.27, "O": -2.51}}, "run_times": ["r²SCAN+rVV10 relaxation, perturbation theory with a field and Allen–Feldman sums in our DFT code (101 atoms): 1,078 s on 16 vCPUs (AMD EPYC)."]}